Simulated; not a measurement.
{"formula": "CeHS", "space_group": "P6_3/mmc", "property": "Bader charges", "method": {"name": "r²SCAN, with Bader's analysis of the density", "program": "our DFT code", "known_error": "In our tests on over 100 crystals, our DFT code's and VASP's mean charges of an element differed by 0.01 e in the median, and by about 0.3 e at most, in perchlorates, where our DFT code's match a calculation with all the electrons."}, "notes": ["A Bader charge is not an oxidation state: in a salt it's usually smaller, and in an alloy it also counts how the atoms share the space.", "Our own script averages the atoms' charges, and gives any maximum of the density on a bond between two like atoms of a non-metal or metalloid to those atoms.", "The remaining notes are on the crystal's structure and ground state.", "r²SCAN leaves the 4f electron of trivalent Ce at the Fermi level, which can make an insulator a metal. A partly filled 4f shell has several states in r²SCAN, and a calculation can end in one that is up to 0.1 eV per atom above the lowest.", "Beside the open 4f shell of trivalent Ce, Eu or Yb, the gap in r²SCAN usually opens at the 4f levels, and was 4 to 8 times too narrow in our tests on five oxides.", "r²SCAN can choose the wrong magnetic order, or give one to a crystal that really has none."], "caution": "The crystal's structure or ground state is in some doubt; see the notes after the results.", "values": {"mean_charges_e": {"Ce": 1.85, "H": -0.59, "S": -1.26}, "mean_basin_volumes_Å3": {"Ce": 19.0, "H": 7.7, "S": 25.5}}, "structure": {"cell": {"a": 3.987, "c": 7.575}, "sites": [["Ce", "2c", "1/3", "2/3", 0.25], ["H", "2d", "1/3", "2/3", 0.75], ["S", "2a", 0, 0, 0]], "relaxed_in": "r²SCAN", "starting_structure": "a calculated one from the Alexandria database"}, "ground_state": {"method": "r²SCAN", "program": "our DFT code", "energy_above_hull_meV_per_atom": 0, "magnetic_order": "ferromagnetic", "kind_of_order_is_decided_in_this_method": false}, "notes_on_the_results": {"notes": ["The remaining notes are on the crystal's structure and ground state.", "The magnetic order is undecided, since the lowest states are too close to rank with confidence.", "The gap depends on the order: in r²SCAN and on the same k-points, another state, with opposed spins and no net moment, has a gap that is 0.23 eV wider.", "A distortion to a lower symmetry strains the crystal by up to 0.4% and shifts atoms by up to 0.02 Å, which is averaged out in the structure that is given."]}, "run_times": {"this_property": ["Our DFT code, r²SCAN single point with Bader charges (24 atoms, 96 k-points, spin-polarised): 79 s on 16 vCPUs (Intel Xeon)."]}}